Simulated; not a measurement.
{"material": "amorphous SiO₂/largely crystalline HfO₂ with an oxide layer of Bi", "family": "dipole layers between amorphous silica and largely crystalline hafnia", "design": {"dopant": "Bi", "codopant": null, "share": 50}, "added_cations_1e14_per_cm2": {"Bi": 7.26}, "method": "Learned potentials made this structure. NEP89 quenched the two films, and PET-MAD relaxed them, and then, with every mass set to 25 u, melted the middle of the stack at 5000 K, held it at 3200 K for 4.5 ps, cooled it to 1400 K in 9 ps and then to 100 K, and relaxed it. r²SCAN at 500 eV (PAW, Γ point, dipole correction) then relaxed it for up to 12 steps, towards 0.12 eV/Å. Atoms tagged 0 stayed where the potentials put them, and those tagged 2 moved as one body. The undoped stacks' and crystalline oxides' values were calculated beforehand in the DFT code, with the same PAW files. A threshold shift is the vacuum step of a blank, which is the same stack with a layer of HfO₂, less this stack's.", "check_against_measurements": "This method missed its check: for six elements, differences between mean shifts were 0.32 V off, where 0.25 was allowed and predicting no change gives 0.44. That supports a large change's direction, and not its size. The other quantities are unchecked. No measured shift was compared for Bi.", "limits": "There is no silicon channel, gate metal or fixed charge, and the layer was put at the interface by hand. The potentials have no explicit long-range electrostatics. PET-MAD's energies favour large dipoles more than r²SCAN's do, so it probably exaggerates differences between layers. The slab's free faces can set its gap. The melt's height is fixed by an assumed volume for each oxide, which the added thickness mostly repeats.", "note": "This is one small glass. Its step scatters from glass to glass by 0.6 to 1.2 V, depending on the layer, so only the mean of many is a prediction. A state's shares are as the DFT code divides it among the atoms, and another division would give other shares.", "zero_of_the_shifts": "The blank only adds HfO₂ to HfO₂, which should shift nothing, yet its vacuum step lies 0.26 ± 0.05 V from that of the stack with no layer, for an unknown cause. So the zero of these shifts is unsure by about that much, and those from the blank were mostly more negative than the measured ones.", "threshold_shift_of_all_cells_V": {"mean": -0.673, "standard_error": 0.064, "cells": 128, "mean_from_the_stack_with_no_layer": -0.408}, "r2SCAN": {"vacuum_step_hafnia_less_silica_eV": -0.61, "slab_gap_eV": 3.039, "highest_filled_state_shares": {"Si": 0.01, "O": 0.82, "Hf": 0.02, "Bi": 0.15}, "lowest_empty_state_shares": {"Si": 0.01, "O": 0.4, "Hf": 0.02, "Bi": 0.57}, "threshold_shift_V": -0.657, "largest_force_left_eV_per_angstrom": 0.523, "dopants": {"Bi": {"effective_coordination_number": 3.97, "oxygen_bond_angstrom": 2.198, "share_of_its_oxygens_on_Si": 0.22, "share_of_its_oxygens_on_Hf": 0.7}}, "Si_O_Si_bridges": 45, "oxygens_on_one_Si": 6, "O_O_bonds": 0}, "structure_from_the_learned_potentials": {"cell_angstrom": [10.5, 10.5, 30.0], "elements": "Si O Si O O O O O O Si O O Si O O O Si O O O Si O O O Si O O O O O Si O Si Si Si Si Si Si O O O O O Si Si O O O Si O O Si O Si Si O O Si O Si O O O O Si O O O O O Si O O O O Hf O O O O Hf O O Hf O Hf Hf O O O O O Hf O Hf O Hf O Hf Hf Hf O Hf O Hf O Hf O Hf O O Hf O O Hf O Hf O O O O O O Hf Hf Hf Hf O O O O Hf O O O O O O O O O Hf O O Bi Bi O Bi O O Bi Bi O O Bi O O O O O O O Bi Bi", "tags": "11010110011110111000000011111010111100011100100100101001100110111001000112222112122212121111211211121212221122211211221112111221122222221111221211111111111111111111", "positions_angstrom": [[10.398, 4.235, 13.225], [6.959, 9.358, 10.503], [9.562, 9.841, 6.664], [1.062, 6.929, 10.349], [8.583, 8.67, 6.056], [0.964, 3.022, 12.764], [3.357, 2.475, 11.645], [3.155, 3.699, 8.219], [9.185, 4.072, 5.959], [2.356, 6.244, 11.035], [3.524, 0.752, 9.695], [0.268, 8.346, 12.362], [7.932, 8.23, 9.834], [2.905, 9.26, 7.952], [4.05, 8.748, 10.173], [5.268, 2.94, 9.896], [2.951, 9.73, 9.499], [1.441, 1.63, 7.655], [7.373, 2.01, 6.139], [2.531, 6.176, 7.669], [7.741, 3.559, 6.59], [5.068, 5.57, 7.949], [2.299, 7.861, 5.729], [6.284, 1.317, 8.41], [0.355, 7.43, 13.726], [1.358, 2.961, 9.996], [9.514, 8.656, 9.958], [5.519, 0.896, 11.492], [5.153, 9.066, 12.518], [8.574, 0.166, 7.681], [6.869, 6.286, 11.839], [7.752, 3.458, 8.246], [4.409, 7.992, 11.552], [6.776, 2.618, 9.293], [4.418, 1.742, 10.638], [6.336, 10.035, 11.85], [7.122, 0.737, 7.154], [2.515, 6.272, 6.052], [0.587, 4.054, 7.675], [1.658, 7.608, 14.669], [7.519, 10.088, 12.941], [3.48, 5.786, 9.984], [2.121, 0.061, 5.751], [1.067, 1.28, 6.086], [7.774, 3.402, 12.01], [4.037, 5.784, 5.575], [10.129, 0.573, 5.752], [1.503, 9.533, 10.247], [3.575, 5.255, 8.503], [0.416, 9.106, 7.176], [7.472, 2.553, 13.357], [7.108, 8.424, 6.755], [9.24, 4.076, 12.116], [5.492, 5.781, 6.388], [1.964, 9.177, 6.626], [7.891, 6.842, 10.699], [5.431, 6.788, 11.341], [1.657, 3.068, 8.391], [7.347, 8.009, 8.314], [1.949, 3.264, 11.483], [6.762, 4.67, 11.876], [6.373, 9.893, 6.596], [3.028, 7.309, 12.073], [2.072, 4.851, 11.742], [0.427, 8.393, 10.729], [0.985, 2.749, 5.377], [1.237, 5.369, 5.503], [7.697, 2.519, 10.636], [6.233, 7.219, 6.122], [6.572, 4.59, 6.062], [0.334, 4.105, 6.074], [7.2, 6.834, 13.331], [3.569, 5.503, 16.219], [2.316, 8.182, 22.803], [0.553, 3.249, 24.618], [4.065, 7.068, 23.089], [5.81, 5.662, 22.604], [2.329, 1.487, 19.026], [4.114, 1.588, 20.941], [7.569, 0.442, 24.555], [5.816, 0.133, 20.52], [4.061, 3.253, 24.616], [0.559, 0.44, 24.56], [4.058, 1.818, 23.091], [0.563, 1.563, 20.953], [0.565, 7.066, 23.096], [9.339, 5.324, 20.478], [7.556, 3.251, 24.614], [7.553, 4.286, 20.626], [9.33, 6.667, 18.946], [0.563, 9.553, 20.75], [0.442, 7.882, 17.208], [9.307, 4.401, 24.191], [7.507, 1.511, 20.886], [5.783, 5.304, 20.497], [2.303, 0.405, 22.606], [9.286, 0.136, 20.493], [0.579, 6.796, 20.898], [2.236, 7.062, 16.52], [2.307, 4.4, 24.191], [2.298, 0.164, 20.516], [5.808, 2.933, 22.796], [0.548, 8.122, 19.284], [4.057, 5.692, 24.557], [0.555, 1.815, 23.089], [4.071, 8.501, 24.618], [7.558, 8.079, 19.229], [0.644, 4.245, 20.648], [5.81, 4.402, 24.185], [7.564, 8.501, 24.616], [5.815, 8.185, 22.794], [4.019, 8.105, 19.317], [2.325, 3.976, 18.625], [9.308, 5.661, 22.61], [2.29, 5.413, 20.421], [3.96, 4.268, 20.698], [9.318, 9.654, 24.187], [9.318, 8.183, 22.802], [9.453, 4.044, 18.848], [4.053, 9.543, 20.775], [9.275, 9.167, 19.01], [0.569, 8.498, 24.623], [5.699, 6.668, 18.969], [4.009, 2.805, 19.211], [0.55, 2.707, 19.186], [7.56, 1.817, 23.085], [5.818, 9.65, 24.186], [7.539, 6.796, 20.873], [5.786, 9.202, 18.94], [5.812, 0.408, 22.604], [7.556, 5.694, 24.563], [7.564, 7.068, 23.09], [4.061, 0.442, 24.559], [2.306, 2.929, 22.806], [9.313, 0.408, 22.599], [2.301, 5.657, 22.608], [2.321, 9.237, 18.943], [5.525, 1.272, 18.799], [4.021, 6.809, 20.924], [1.01, 5.462, 16.587], [0.559, 5.69, 24.568], [2.316, 9.651, 24.191], [7.526, 9.513, 20.742], [9.307, 2.936, 22.797], [7.53, 8.584, 14.45], [9.487, 6.357, 16.757], [10.008, 3.803, 14.727], [2.259, 3.725, 16.305], [4.077, 2.454, 17.01], [4.14, 7.889, 17.091], [4.65, 0.398, 17.049], [5.58, 6.289, 16.881], [9.55, 7.872, 14.647], [7.826, 3.024, 16.355], [6.188, 2.81, 15.038], [7.461, 7.644, 17.123], [0.234, 5.83, 13.337], [2.338, 6.74, 18.852], [9.466, 1.374, 18.936], [0.483, 2.502, 17.06], [6.115, 0.808, 15.602], [5.61, 4.069, 18.809], [9.541, 2.008, 15.651], [7.616, 2.793, 18.96]]}, "structure_after_r2SCAN": {"cell_angstrom": [10.5, 10.5, 30.0], "elements": "Si O Si O O O O O O Si O O Si O O O Si O O O Si O O O Si O O O O O Si O Si Si Si Si Si Si O O O O O Si Si O O O Si O O Si O Si Si O O Si O Si O O O O Si O O O O O Si O O O O Hf O O O O Hf O O Hf O Hf Hf O O O O O Hf O Hf O Hf O Hf Hf Hf O Hf O Hf O Hf O Hf O O Hf O O Hf O Hf O O O O O O Hf Hf Hf Hf O O O O Hf O O O O O O O O O Hf O O Bi Bi O Bi O O Bi Bi O O Bi O O O O O O O Bi Bi", "tags": "11010110011110111000000011111010111100011100100100101001100110111001000112222112122212121111211211121212221122211211221112111221122222221111221211111111111111111111", "positions_angstrom": [[10.269, 4.238, 13.082], [7.008, 9.379, 10.499], [9.562, 9.841, 6.664], [1.082, 6.884, 10.379], [8.583, 8.67, 6.056], [0.869, 3.044, 12.667], [3.339, 2.44, 11.669], [3.155, 3.699, 8.219], [9.185, 4.072, 5.959], [2.391, 6.234, 11.076], [3.474, 0.774, 9.68], [0.108, 8.357, 12.262], [7.943, 8.224, 9.827], [2.905, 9.26, 7.952], [4.059, 8.796, 10.159], [5.236, 2.933, 9.881], [2.936, 9.74, 9.494], [1.441, 1.63, 7.655], [7.373, 2.01, 6.139], [2.531, 6.176, 7.669], [7.741, 3.559, 6.59], [5.068, 5.57, 7.949], [2.299, 7.861, 5.729], [6.284, 1.317, 8.41], [0.157, 7.421, 13.602], [1.371, 3.018, 9.994], [9.534, 8.606, 9.827], [5.491, 0.871, 11.465], [5.204, 9.045, 12.501], [8.574, 0.166, 7.681], [6.821, 6.252, 11.772], [7.752, 3.458, 8.246], [4.438, 8.014, 11.51], [6.745, 2.618, 9.272], [4.398, 1.73, 10.632], [6.379, 10.056, 11.851], [7.122, 0.737, 7.154], [2.515, 6.272, 6.052], [0.587, 4.054, 7.675], [1.459, 7.708, 14.499], [7.518, 10.136, 12.961], [3.466, 5.768, 9.981], [2.121, 0.061, 5.751], [1.067, 1.28, 6.086], [7.709, 3.396, 11.893], [4.037, 5.784, 5.575], [10.129, 0.573, 5.752], [1.491, 9.503, 10.221], [3.575, 5.255, 8.503], [0.416, 9.106, 7.176], [7.388, 2.597, 13.263], [7.108, 8.424, 6.755], [9.162, 4.088, 11.932], [5.492, 5.781, 6.388], [1.964, 9.177, 6.626], [7.911, 6.856, 10.719], [5.438, 6.819, 11.196], [1.657, 3.068, 8.391], [7.347, 8.009, 8.314], [1.962, 3.286, 11.486], [6.682, 4.637, 11.696], [6.373, 9.893, 6.596], [3.071, 7.333, 12.065], [2.212, 4.844, 11.84], [0.406, 8.355, 10.664], [0.985, 2.749, 5.377], [1.237, 5.369, 5.503], [7.669, 2.431, 10.586], [6.233, 7.219, 6.122], [6.572, 4.59, 6.062], [0.334, 4.105, 6.074], [7.042, 6.687, 13.307], [3.27, 5.546, 16.011], [1.963, 8.553, 22.499], [0.2, 3.62, 24.314], [3.712, 7.439, 22.786], [5.458, 6.033, 22.3], [1.996, 1.809, 18.753], [3.756, 1.95, 20.646], [7.216, 0.813, 24.251], [5.458, 0.514, 20.189], [3.708, 3.624, 24.312], [0.207, 0.811, 24.257], [3.706, 2.188, 22.788], [0.184, 1.919, 20.629], [0.212, 7.436, 22.792], [8.971, 5.69, 20.235], [7.204, 3.622, 24.31], [7.164, 4.661, 20.285], [8.976, 7.017, 18.722], [0.207, 9.912, 20.445], [0.141, 7.962, 16.964], [8.954, 4.772, 23.887], [7.172, 1.884, 20.562], [5.431, 5.734, 20.23], [1.95, 0.776, 22.302], [8.944, 0.497, 20.155], [0.236, 7.154, 20.612], [1.945, 7.161, 16.374], [1.954, 4.771, 23.887], [1.961, 0.482, 20.222], [5.456, 3.304, 22.492], [0.207, 8.449, 18.997], [3.705, 6.063, 24.254], [0.202, 2.186, 22.785], [3.718, 8.872, 24.314], [7.239, 8.422, 18.854], [0.21, 4.604, 20.46], [5.457, 4.773, 23.881], [7.212, 8.872, 24.312], [5.463, 8.556, 22.491], [3.699, 8.425, 18.99], [1.932, 4.344, 18.644], [8.955, 6.032, 22.306], [1.945, 5.711, 20.182], [3.716, 4.618, 20.463], [8.965, 10.024, 23.883], [8.966, 8.554, 22.499], [9.119, 4.427, 18.509], [3.743, 9.891, 20.434], [8.971, 9.543, 18.661], [0.217, 8.869, 24.32], [5.459, 7.105, 18.717], [3.595, 3.193, 18.931], [0.268, 3.115, 18.937], [7.207, 2.188, 22.781], [5.465, 10.021, 23.882], [7.209, 7.185, 20.599], [5.426, 9.635, 18.506], [5.46, 0.779, 22.3], [7.203, 6.065, 24.259], [7.212, 7.439, 22.786], [3.709, 0.813, 24.256], [1.953, 3.3, 22.502], [8.961, 0.779, 22.296], [1.948, 6.028, 22.304], [1.98, 9.552, 18.642], [5.115, 1.695, 18.48], [3.702, 7.167, 20.622], [0.77, 5.501, 16.332], [0.206, 6.061, 24.264], [1.964, 10.022, 23.888], [7.167, 9.886, 20.347], [8.954, 3.306, 22.494], [7.303, 8.494, 14.439], [9.198, 6.364, 16.616], [9.798, 3.781, 14.545], [1.931, 3.833, 15.609], [3.522, 2.788, 16.731], [3.804, 7.98, 16.851], [4.233, 0.689, 16.808], [5.177, 6.18, 16.746], [9.315, 7.75, 14.489], [7.57, 3.288, 16.123], [5.982, 3.048, 14.762], [7.327, 7.839, 16.804], [0.154, 5.816, 13.189], [2.019, 7.035, 18.612], [9.088, 1.769, 18.555], [0.384, 2.77, 16.813], [5.745, 1.109, 15.421], [5.118, 4.624, 18.324], [9.258, 2.088, 15.653], [7.299, 3.145, 18.653]]}, "run_times": ["melt and quench of 2 cells with the learned potential PET-MAD, 64 runs (164 atoms): 2,056 to 6,137 s each on 4 vCPUs (AMD EPYC, Intel Xeon).", "r²SCAN relaxation, 128 runs (164 atoms): 102 to 1,683 s each on 16 vCPUs (AMD EPYC, Intel Xeon).", "HSE06 single point, 4 runs (164 atoms): 392 to 1,036 s each on 16 vCPUs (AMD EPYC, Intel Xeon)."]}